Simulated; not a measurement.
{"formula": "Tb3WO6(BO3)", "space_group": "P6_3", "property": "point defect", "of": {"defect": "N on O's site", "site": ["O", "6c", 0.1337, 0.619, 0.2245]}, "method": {"name": "DD-RSH-CAM supercell at one k-point, with the atoms held where r²SCAN left them after a search in PBEsol, and corrected for its size", "program": "VASP 6.6.1, with our DFT code for the band gap and the permittivities, and pydefect 0.10.1 for the correction", "known_error": "Four deep acceptors' levels were 0.4 to 1.2 eV deeper than measured."}, "notes": ["A real Tb ion may take a hole itself, and turn tetravalent, so a state or level that has holes on other atoms may not be real.", "The remaining notes are on the crystal's structure and ground state.", "Tb is calculated as trivalent, with its 4f electrons held in the core, so their moment and levels are left out. Its PAW file is pslibrary's, regenerated with an added f projector that was set by agreement with VASP.", "Tb's filled 4f level can really lie above the anions' bands, and narrow the gap greatly.", "The gap in r²SCAN is usually too narrow, unless a real 4f level lies inside it.", "The ground state's values with spin–orbit coupling are our DFT code's without it, plus the changes that VASP finds in r²SCAN, since our DFT code can't add it with our PAW files that hold 4f electrons in the core."], "caution": "Some of these results are doubtful; see the notes after them.", "values": {"host_band_gap_eV": 6.19, "stable_charges": [3, 2, -1], "further_charges_may_be_stable": true, "transition_levels": [{"charges": "+3/+2", "above_valence_band_eV": 1.27, "below_conduction_band_eV": 4.91}, {"charges": "+2/-1", "above_valence_band_eV": 2.91, "below_conduction_band_eV": 3.27}]}, "structure": {"cell": {"a": 8.478, "c": 5.363}, "sites": [["Tb", "6c", 0.0833, 0.358, 0], ["W", "2b", "1/3", "2/3", 0.458], ["B", "2a", 0, 0, 0.3368], ["O", "6c", 0.0523, 0.181, 0.3462], ["O", "6c", 0.1337, 0.619, 0.2245], ["O", "6c", 0.1977, 0.7315, 0.6653]], "relaxed_in": "r²SCAN", "starting_structure": "a calculated one from the Materials Project"}, "ground_state": {"method": "r²SCAN", "program": "our DFT code", "energy_above_hull_meV_per_atom": 3, "magnetic_order_without_4f_moments": "none"}, "notes_on_the_results": {"notes": ["Charges from +3 to −1 were calculated, in a supercell of 84 atoms whose images lie 10.0 Å apart. There, at one mean-value k-point, away from Γ, VASP relaxed 17 defect structures with PBEsol, and then, with r²SCAN, the best at each charge that the defect held. A relaxation stops, often at its first step in the second functional, once it is predicted to gain under 4 meV more in the first or 8 meV in the second, and that gain is counted. One that runs out of steps may have up to 50 meV left. The size correction (after Kumagai and Oba) uses a static permittivity of 14.2 to 15.8 by axis. Of three sites it is on the one that is lowest at a charge of −1, by 0.16 and 0.56 eV in PBEsol. Its other charges were started only there, and on another site its levels may differ.", "VASP then ran DD-RSH-CAM on five of the defect's structures and on the perfect cell, with the atoms held. Those are the states that were stable in r²SCAN or might become so, and the hybrid hasn't tested any other charge. The valence-band top is the perfect cell's highest level, moved by r²SCAN's step from its k-point to the true top, and the gap of 6.2 eV is DD-RSH-CAM's by our DFT code. These values leave out spin–orbit coupling, which narrows the ground state's gap by 0.06 eV. The 4f electrons of Tb are held in the core, so any band edge, level or trapping that they would bring is left out. DD-RSH-CAM's share of exact exchange falls from 100% at short range to 24% at long range, which is the inverse of the crystal's electronic permittivity, and is half way between at 0.3 Å. Where a band edge is made of d levels whose shell isn't full, DD-RSH-CAM's gap can be far too wide: by 1 to 3 eV in the monoxides from MnO to NiO (Liu et al., 2020, J. Phys.: Condens. Matter 32, 015502). In our tests it is 0.7 eV too wide in TiO₂, whose shell is empty, and in LiCoO₂, whose cobalt has no moment, it is 6.5 eV where HSE06 gives 4.2.", "As the Fermi level rises through the gap, the defect's charge goes from +3 to +2, then −1. (+3/+2) lies 1.27 eV above the valence-band top and 4.91 eV below the conduction-band bottom. (+2/−1) lies 2.91 eV above the valence-band top and 3.27 eV below the conduction-band bottom. It takes more than one electron at once, but there the charge +1 lies 0.10 eV higher and 0 lies 0.07 eV higher, so near that a negative U isn't shown.", "Counting from the valence-band top, the study from r²SCAN's energies, in HSE06's gap of 4.9 eV, has (+3/+2) at 0.56 eV; (+2/+1) at 1.73 eV; (+1/0) at 1.84 eV; (0/−1) at 1.97 eV. That puts (+3/+2) 4.30 eV, (+2/+1) 3.13 eV, (+1/0) 3.02 eV and (0/−1) 2.89 eV below HSE06's conduction-band bottom.", "At a charge of −1, it has 1 W at 1.85 Å and 3 Tb at 2.38 to 2.48 Å, where O had 1 W at 1.98 Å and 3 Tb at 2.36 to 2.50 Å. At a charge of +2, with one unpaired electron and 62% of the atoms' spin on one N, it has 1 O at 1.39 Å, 1 W at 2.06 Å and 1 Tb at 2.41 Å, where O had 1 W at 1.98 Å and 3 Tb at 2.36 to 2.50 Å (of which 2 Tb are now 2.67 to 3.14 Å away), and lies 0.7 Å off the site. At a charge of +3, it has 1 O at 1.27 Å, 1 W at 2.05 Å and 1 Tb at 2.42 Å, where O had 1 W at 1.98 Å and 3 Tb at 2.36 to 2.50 Å (of which 2 Tb are now 3.01 to 3.23 Å away), and lies 1.0 Å off the site.", "At a charge of +3, DD-RSH-CAM leaves a force of 2.3 eV/Å, net of any in the perfect cell, on an atom, so that state might gain up to some tenths of an eV by relaxing.", "No charge more positive than +3 was calculated, though it may reach one, so a level may be missing. Only the nearest neighbours are listed, so longer bonds may be left out.", "In the study in r²SCAN, the last hole at a charge of +3 is bound hardly more deeply, if at all, than one that traps itself in the perfect crystal, which gains 0.75 eV with its self-interaction avoided. So it may belong or pass to the host, and that charge may not be stable."]}, "run_times": {"this_property": ["Our DFT code, r²SCAN DFPT permittivity and Born charges with their ground state (28 atoms, 45 k-points): 2.3 min on 16 vCPUs (AMD EPYC).", "Our DFT code, RPA@r²SCAN dielectric matrix at one q-point with its ground state (28 atoms, 2 k-points, 1,393 empty bands, 150 eV screening cutoff): 44 s on 16 vCPUs (Intel Xeon).", "Our DFT code, DD-RSH-CAM single point (28 atoms, 36 k-points): 63 s on 16 vCPUs (AMD EPYC).", "Our DFT code, DD-RSH-CAM's screened stand-in single point with band energies (28 atoms, 36 k-points, bands at 2 k-points): 5.8 min on 16 vCPUs (Intel Xeon).", "Our DFT code, r²SCAN single point (28 atoms, 45 k-points): 21 s on 4 vCPUs (AMD EPYC).", "Our DFT code, HSE06 single point with band energies (28 atoms, 36 k-points, bands at 2 k-points): 3.3 min on 16 vCPUs (Intel Xeon).", "Our DFT code, r²SCAN single point with band energies (28 atoms, 96 k-points, bands at 4 k-points): 22 s on 4 vCPUs (Intel Xeon).", "Our DFT code, r²SCAN DFPT Γ-point phonons, permittivity and Born charges with their ground state (28 atoms, 45 k-points): 39 min on 4 vCPUs (AMD EPYC 9R45).", "pydefect, finite-size charge corrections, 22 runs: 2 to 4 s each on 4 vCPUs, summing to 55 s.", "Its runs, timed or not, include those on the perfect crystal, and the semilocal search for the defect's structures."]}}